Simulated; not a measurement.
{"formula": "HfCu2Au8", "space_group": "C2/m", "property": "orbital make-up of the electronic states", "method": {"name": "r²SCAN, with Löwdin's projections of the states", "program": "our DFT code", "known_error": "In our tests on 61 crystals, our DFT code and VASP agreed within 0.05 eV on a centre and 1 point on a share nine times in ten, but another choice of orbitals often changes a share by 10 to 60% of itself, and typically moves a centre by 0.1 eV, or by 0.3 for an early metal's d and 0.7 for a metal's p."}, "notes": ["Our DFT code projects the states on free atoms' orbitals, made orthogonal by Löwdin's method, and our own script averages over energy, so counts and shares are approximate.", "A shell's centre is the mean energy of the middle 80% of its filled states, over all its element's atoms, and its marks are the means around their 10% and 90% points. Its count includes its share of the bonds, so a formally empty shell has one too.", "Energies are from the Fermi level, and states are counted down to −12 eV, or −17 for Hf 5d. A shell may have gaps between its marks, so its centre is a mean and needn't be a level. Weight in a distant band can pull a mark far out, and the centre too.", "Densities of states are of both spins, and are converged to about 5%, except beside narrow peaks and in dips. Those at the Fermi level are averaged over about 0.1 eV, so beside a steep edge they take in its tail.", "These states are calculated without spin–orbit coupling, which would split Au 5d and Hf 5d."], "caution": "Some of these results are doubtful; see the notes after them.", "values": {"filled_shells": {"Hf 5d": {"electrons_per_atom": 3.1, "centre_eV": -3.57, "lower_mark_eV": -6.9, "upper_mark_eV": -0.4}, "Cu 3d": {"electrons_per_atom": 9.8, "centre_eV": -2.36, "lower_mark_eV": -4.2, "upper_mark_eV": -1.7}, "Au 5d": {"electrons_per_atom": 9.7, "centre_eV": -4.87, "lower_mark_eV": -6.7, "upper_mark_eV": -2.8}}, "states_at_the_fermi_level_per_eV_per_atom": 0.24, "mean_states_per_eV_per_atom_in_ranges_from_the_fermi_level": {"−1.5 to 0 eV": 0.36, "−0.3 to 0 eV": 0.28, "0 to 0.3 eV": 0.23, "0 to 1.5 eV": 0.35}, "shares_at_the_fermi_level_percent": {"Hf 5d": 26, "Au 5d": 18, "Cu 3d": 7, "the rest": 49}, "states_at_the_fermi_level_per_eV_per_atom_of_its_element": {"Hf 5d": 0.71, "Cu 3d": 0.09, "Au 5d": 0.059}}, "structure": {"cell": {"a": 14.503, "b": 4.085, "c": 6.531, "beta": 108.53}, "sites": [["Hf", "2a", 0, 0, 0], ["Cu", "4i", 0.2771, 0, 0.3599], ["Au", "4i", 0.1046, 0, 0.4619], ["Au", "4i", 0.1813, 0, 0.923], ["Au", "4i", 0.355, 0, 0.7947], ["Au", "4i", 0.4552, 0, 0.2698]], "relaxed_in": "r²SCAN", "starting_structure": "a calculated one from the Alexandria database"}, "ground_state": {"method": "r²SCAN", "program": "our DFT code", "energy_above_hull_meV_per_atom": 25, "magnetic_order": "none"}, "notes_on_the_results": {"notes": ["Within 1.5 eV of the Fermi level the density of states, per eV and atom and averaged over about 0.1 eV, is highest (0.48) at +1.15 eV. Within 1.5 eV of the Fermi level it is lowest (0.22) at +0.35 eV.", "The rest of the states lies in shells that aren't named, such as most elements' outer s, or in no orbital, as between the atoms. At the Fermi level it is so large that the named shells are a poor description. Most metals' empty p shells aren't projected on, so their neighbours' counts and shares take in part of that weight."]}, "run_times": {"this_property": ["Our DFT code, r²SCAN single point with density of states (11 atoms, 486 k-points, 3,179-point k-mesh for the density of states): 99 s on 16 vCPUs (AMD EPYC)."]}}